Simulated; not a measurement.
{"formula": "Al8SbAs7", "space_group": "F-43m", "property": "a dopant's or impurity's charge states, levels and formation energy", "of": {"defect": "C on Sb's site"}, "series": ["Guests on Sb's site in Al8SbAs7 (F-43m)", "C on Sb's site in different crystals"], "results": {"r²SCAN": {"method": {"name": "r²SCAN supercell at one k-point, searched from several starting structures in PBEsol, corrected for its size, and set against HSE06's band edges, with the energies of the states that are stable or nearly so from a larger supercell of 128 atoms at four k-points", "program": "VASP 6.6.1 for the supercells and the alignment of the band edges, and our DFT code for the host's permittivities, gap in HSE06 and competing phases, with our own scripts for the search, the relaxations and the size correction", "known_error": "As it's run here, 23 levels of single acceptors were 0.20 eV from measured ones on average, or 48% of their mean depth, and mostly too deep. It gave no value for 1 more, which may be the harder ones. The tests of the method as it's run here weren't blind: the calculation, and our rules for which values count, were refined after results on those cases had been seen, though nothing was fitted to them. With earlier builds and no larger supercell, a blind test missed our pass mark on 15 acceptors, whose depths were 0.20 eV from measured ones on average (75% of the mean depth), and mostly too large. Formation energies were checked only for 8 interstitial 3d metals in Si, and were 0.43 eV (16%) from measured ones on average, and mostly too low.", "formation_energies": "They are VASP's, all raised by 0.06 eV, which is our DFT code's difference from it on single points at a charge of −1, each with its own elements. That is because VASP's PAW files here are lighter."}, "values": {"host_band_gap_in_HSE06_eV": 1.65, "stable_charges": [0, -1], "transition_levels": [{"charges": "0/-1", "rests_on": "a hydrogen-like model with r²SCAN's band mass", "above_valence_band_eV": 0.08, "below_conduction_band_eV": 1.57, "kind": "shallow acceptor"}], "formation_energy_with_fermi_level_at_valence_band_top_eV": {"0": 1.35, "-1": 1.43}, "formation_energy_with_fermi_level_in_mid_gap_eV": 0.6, "growth_for_these_energies": {"favours_the_defect": "most", "chemical_potentials_from_elements_at_0_K_eV": {"C": 0.0, "Sb": -0.16}, "in_equilibrium_with": ["the phases into which the crystal would decompose, in its place", "elemental C", "solid Al₄C₃ from the Materials Project", "solid AlSb from the Materials Project"]}}, "bader_charges": {"method": "Bader's partition of r²SCAN's density in our DFT code, on VASP's structures and spins, in units of e. They are usually much smaller than formal charges.", "by_the_cell's_charge": {"−1": {"guest": -2.94, "atom_that_it_replaces": -1.96, "nearest_neighbours": [{"element": "Al", "count": 4, "mean_charge": 2.15, "in_the_perfect_crystal": 2.07}]}}}, "second_code": {"method": "Our DFT code repeated the stable states in r²SCAN as single points on VASP's structures and spins, with its own PAW files and its own energies of the elements. It then searched each for a lower electronic state, with the spin free and the atoms held. The structures, the band edges, any change in a larger supercell and any hydrogen-like estimate are taken from the first calculation, so those aren't checked.", "formation_energy_from_the_elements_in_mid_gap": {"VASP_eV": 0.71, "dft_eV": 0.76, "difference_as_percent": 7.9}, "search_by_charge": {"−1": "It found no state more than 0.05 eV lower."}}}, "HSE06": {"method": {"name": "HSE06 supercell at one k-point, with the atoms relaxed from where r²SCAN left them after a search in PBEsol, and corrected for its size, with r²SCAN's changes of energy in a larger supercell of 128 atoms at four k-points", "program": "Our DFT code, after the semilocal runs in VASP 6.6.1, with our own scripts for the search, the relaxations and the size correction", "known_error": "As it's run here, 22 levels of single acceptors were 0.12 eV from measured ones on average, or 29% of their mean depth. It gave no value for 2 more, which may be the harder ones. The tests of the method as it's run here weren't blind: the calculation, and our rules for which values count, were refined after results on those cases had been seen, though nothing was fitted to them."}, "values": {"host_band_gap_eV": 1.66, "stable_charges": [0, -1], "transition_levels": [{"charges": "0/-1", "rests_on": "a hydrogen-like model with r²SCAN's band mass", "above_valence_band_eV": 0.08, "below_conduction_band_eV": 1.59, "kind": "shallow acceptor"}]}}, "DD-RSH-CAM": {"method": {"name": "DD-RSH-CAM supercell at one k-point, with the atoms relaxed from where r²SCAN left them after a search in PBEsol, and corrected for its size, with r²SCAN's changes of energy in a larger supercell of 128 atoms at four k-points", "program": "Our DFT code, after the semilocal runs in VASP 6.6.1, with our own scripts for the search, the relaxations and the size correction", "known_error": "As it's run here, 20 levels of single acceptors were 0.53 eV from measured ones on average, or 122% of their mean depth, and mostly too deep. We count that as a miss. It gave no value for 4 more, which may be the harder ones. The tests of the method as it's run here weren't blind: the calculation, and our rules for which values count, were refined after results on those cases had been seen, though nothing was fitted to them."}, "values": {"host_band_gap_eV": 1.78, "stable_charges": [0, -1], "transition_levels": [{"charges": "0/-1", "rests_on": "a hydrogen-like model with r²SCAN's band mass", "above_valence_band_eV": 0.08, "below_conduction_band_eV": 1.7, "kind": "shallow acceptor"}]}}}, "agreement": "The functionals r²SCAN, HSE06 and DD-RSH-CAM agree that this defect can turn negative (an acceptor level), and that it is stable at a charge of 0 and −1. A level counts here however deep it is, and needn't dope the crystal. The one level that can be compared is (0/−1): r²SCAN, HSE06 and DD-RSH-CAM make it shallow by the same hydrogen-like model, and differ by 1% of the gap. These results aren't independent: the hybrids start from r²SCAN's structures and spins, or from each other's, and try no other charge, and r²SCAN takes HSE06's band edges.", "formation_energy_from_the_elements_in_mid_gap": {"about": "The guest comes from its element at 0 K, and any atom that it replaces returns to its own, so no compound limits their chemical potentials. The Fermi level is in the middle of HSE06's gap, and each method has its own lowest charge there. The elements have r²SCAN's structures and magnetic orders in each method, but for weak moments and moves worth under 0.05 eV, and any change that r²SCAN found in a larger supercell is added in each. Unless it's noted otherwise, the r²SCAN and rev-vdW-DF2 values are VASP's, shifted by our DFT code's difference from it on single points in r²SCAN. The HSE06 value comes from the same code and supercells as its levels, with no dispersion forces. The rev-vdW-DF2 value comes from single points in VASP on r²SCAN's structures and spins, at each charge within 0.5 eV of the lowest in r²SCAN. HSE06's and rev-vdW-DF2's formation energies haven't been checked against measurements.", "r²SCAN": {"program": "VASP, shifted towards our DFT code", "charge": -1, "energy_eV": 0.76}, "HSE06": {"program": "our DFT code", "charge": -1, "energy_eV": 0.92, "by_charge_with_fermi_level_at_valence_band_top_eV": {"−1": 1.75}}, "rev-vdW-DF2": {"program": "VASP, shifted towards our DFT code", "charge": -1, "energy_eV": 0.28}, "agreement": {"on_the_sign": "they agree", "spread_eV": 0.64, "spread_as_percent_of_the_mean_size": 98}}, "explaining_quantities": {"about": "These are for the first supercell, and the charges that came out stable, except those whose energy is only an estimate. Each functional relaxes from the last one's structure, and stops once it's predicted to gain under 8 meV more (16 in r²SCAN, after its first step), so distances may be a few hundredths of an Å off its own minimum, or still the last one's. One k-point can split bonds that should be equal, by as much as 6% for a soft centre in a narrow gap, and so a splitting of that size doesn't show a real distortion. A guest's move off its site may be false too. Orbitals are Kohn–Sham ones at the supercell's one k-point, which misses the band edges, and count from that functional's own valence-band top with no correction for the cell's charge, so they aren't transition levels. The nearest atoms needn't all be bonded.", "host_band_edges_on_r²SCAN's_structure_with_the_mean_potentials_aligned": {"r²SCAN": {"valence_band_top_eV": 0.0, "conduction_band_bottom_eV": 1.37}, "HSE06": {"valence_band_top_eV": -0.25, "conduction_band_bottom_eV": 1.4}}, "host_static_permittivity_in_r²SCAN_principal_values": [10.5, 10.5, 10.5], "r²SCAN": {"moments_and_shares": "within VASP's atomic spheres", "nearest_atoms_of_the_replaced_atom_Å": {"Al": [2.59, 2.59, 2.59, 2.59]}, "by_charge": {"-1": {"no_atom_moved_in_this_functional": true, "nearest_atoms_Å": {"Al": [2.01, 2.01, 2.01, 2.03]}, "guest_off_its_site_Å": 0.01, "largest_move_of_a_host_atom_Å": 0.58, "the_cell's_moment_μB": 0, "highest_filled_orbital": {"eV": -0.08, "percent_on_the_guest": 1}, "lowest_empty_orbital": {"eV": 2.04, "percent_on_the_guest": 0}}}}, "HSE06": {"moments_and_shares": "Hirshfeld's and Voronoi's, in our DFT code", "nearest_atoms_of_the_replaced_atom_Å": {"Al": [2.58, 2.58, 2.58, 2.59]}, "by_charge": {"-1": {"nearest_atoms_Å": {"Al": [2.01, 2.01, 2.01, 2.02]}, "guest_off_its_site_Å": 0.01, "largest_move_of_a_host_atom_Å": 0.57, "the_cell's_moment_μB": 0, "highest_filled_orbital": {"eV": -0.11, "percent_on_the_guest": 1}, "lowest_empty_orbital": {"eV": 2.35, "percent_on_the_guest": 0}}}}, "DD-RSH-CAM": {"moments_and_shares": "Hirshfeld's and Voronoi's, in our DFT code", "nearest_atoms_of_the_replaced_atom_Å": {"Al": [2.58, 2.58, 2.58, 2.58]}, "by_charge": {"-1": {"nearest_atoms_Å": {"Al": [2.01, 2.01, 2.01, 2.02]}, "guest_off_its_site_Å": 0.01, "largest_move_of_a_host_atom_Å": 0.57, "the_cell's_moment_μB": 0, "highest_filled_orbital": {"eV": -0.11, "percent_on_the_guest": 1}, "lowest_empty_orbital": {"eV": 2.45, "percent_on_the_guest": 0}}}}}, "structure": {"host": {"relaxed_in": "r²SCAN", "relaxed_by": "our DFT code", "cell": {"a": 11.485}, "sites": [["Al", "16e", 0.13, 0.13, 0.13], ["Al", "16e", 0.6246, 0.6246, 0.6246], ["Sb", "4a", 0, 0, 0], ["As", "4b", 0.5, 0.5, 0.5], ["As", "24g", 0.5005, 0.25, 0.25]], "starting_structure": "an ordered model of a disordered alloy, made by putting other elements into a structure from the Materials Project or the Crystallography Open Database and relaxing it with the learned potential PET-OMat"}, "defect_in_r²SCAN": {"supercell_vectors_Å": [[0.0, 11.485, 0.0], [-11.485, 0.0, 0.0], [0.0, 0.0, 11.485]], "the_16_nearest_atoms_from_the_guest_by_charge_Å": {"-1": [["Al", 1.15, -1.18, -1.15], ["Al", -1.18, 1.15, -1.15], ["Al", 1.15, 1.16, 1.18], ["Al", -1.17, -1.17, 1.17], ["As", 2.76, -0.03, -2.76], ["As", 2.76, 2.76, 0.03], ["As", -0.03, 2.76, -2.76], ["As", -2.78, 2.76, -0.01], ["As", 2.76, -2.78, -0.01], ["As", 2.76, 0.01, 2.78], ["As", -2.78, 0.01, -2.76], ["As", 0.01, 2.76, 2.78], ["As", 0.01, -2.78, -2.77], ["As", -2.77, -0.02, 2.78], ["As", -0.02, -2.78, 2.78], ["As", -2.78, -2.78, 0.02]]}}}, "notes": {"on all the methods": ["Charges from +1 to −1 were calculated, in a supercell of 64 atoms whose images lie 11.5 Å apart. There, at one mean-value k-point, away from Γ, VASP relaxed 15 defect structures with PBEsol, and then, with r²SCAN, the best at each charge that the defect held. A relaxation stops, often at its first step in the second functional, once it is predicted to gain under 4 meV more in the first or 8 meV in the second (16 after its first step), and that gain is counted. One that runs out of steps may have up to 50 meV left. The size correction (after Kumagai and Oba) uses a static permittivity of 10.5. Of the structures in PBEsol, 4 began from random distortions, at a charge of −1. Where PBEsol left other forms near the best there, the lowest few were relaxed in r²SCAN too. That stage found no clearly lower state that is counted.", "Only the nearest neighbours are listed, so longer bonds may be left out.", "Every value leaves out spin–orbit coupling, which in r²SCAN narrows the host's gap by 0.13 eV (9%).", "The host was relaxed with its symmetry kept. On a coarser k-mesh that both codes took, VASP's gap with the supercell's PAW files differs from our DFT code's in HSE06 by +0.020 eV (+1.2%), and in DD-RSH-CAM by +0.085 eV (+4.8%). The conduction-band bottom is set by our DFT code's gap, so depths below it from VASP's cells would change by as much against VASP's own.", "DD-RSH-CAM's share of exact exchange comes from the electronic permittivity in r²SCAN, and wasn't made self-consistent. Fitted to the screening in the random-phase approximation on r²SCAN's bands, its inverse range is 1.18 Å⁻¹.", "The search can still miss a lower structure. In 91 settled defects of a random sample, twelve further random starting structures at each charge that they held lowered the least energy at some Fermi level by over 0.1 eV in 11, in r²SCAN's first supercell. The median of those falls was 0.4 eV (17% of the gap), and the largest 1.9 eV. Counting unstable charges too, 27 of 424 states fell by over 0.1 eV. This record's values include no such further random structures.", "To scale any error here, 0.1 eV is 6% of this crystal's gap in HSE06. The tests and other runs of ours that the methods' notes cite mostly used earlier builds of the programs."], "on r²SCAN": ["Aligned by the mean electrostatic potential, HSE06's valence-band top lies 0.25 eV below r²SCAN's, and its conduction-band bottom 0.03 eV above r²SCAN's, whose gap is 1.37 eV with the supercell's settings. Unless it is said below, a deep level stays put while those edges move, so its depth changes by that edge's shift.", "With r²SCAN, VASP also relaxed the states that are stable or nearly so in a larger supercell, of 128 atoms whose images lie 16.2 Å apart, and corrected them likewise. That changed their energies by −0.10 eV at −1. In that cell they and the perfect crystal were last relaxed with four k-points in place of one, which by itself changed their energies by up to 0.01 eV. The results include those changes, while the structures are the first cell's. Any other charge takes the change of the nearest one that was repeated. Counting from the valence-band top, the first cell alone gave (0/−1) shallow, about 0.078 eV from the valence-band top by a hydrogen-like model. A still larger cell might move the formation energy by up to as much again, either way.", "The level (0/−1) is shallow: no deeper state of its hole was found by a search that began in PBEsol, and a hydrogen-like model with a calculated band mass of 0.63 free-electron masses binds it by roughly 0.078 eV.", "At a charge of −1, it has 4 Al at 2.02 Å, where Sb had 4 Al at 2.59 Å.", "These energies put the crystal 20 meV per atom above its competing phases of other formulas, which is within the functional's error, so it is taken as level with them, which narrows the chemical potentials' range or fixes them.", "With the Fermi level less than 0.22 eV below the conduction-band bottom its energy is below zero, so it would form until it had pushed the Fermi level back.", "The chemical potentials rest on energies at 0 K in r²SCAN, by our DFT code, of the elements, the host and any competing phases, each relaxed within its symmetry and searched for lower magnetic states in small cells. Those phases were picked from lists of known and predicted crystals by earlier calculations and learned potentials' estimates, so one may have been missed. Unmeasured cells that seem to be only the host with a little of the guest weren't counted."], "on HSE06": ["Our DFT code then relaxed the perfect cell and two of the defect's structures in HSE06, on the same lattice. The perfect cell's atoms moved by up to 0.01 Å, which gained 0.00 eV, and the defect's structures were given the same moves beforehand. The valence-band top and the gap of 1.66 eV are HSE06's by our DFT code for the crystal's own cell, whose atoms were relaxed likewise, but on a k-mesh and with its symmetry kept. That widened the gap by 0.01 eV.", "At each structure's end our DFT code searched for a lower electronic state, with the net spin free. The atoms were held in that search, so it can miss a state that is lower only once they have moved. For the states that count it found none more than 0.03 eV lower.", "With r²SCAN, VASP also relaxed the states that are stable or nearly so in a larger supercell, of 128 atoms whose images lie 16.2 Å apart, and corrected them likewise. That changed their energies by −0.10 eV at −1. In that cell they and the perfect crystal were last relaxed with four k-points in place of one, which by itself changed their energies by up to 0.01 eV. HSE06 wasn't run in that cell, and its energies at those charges are given the same changes. Any other charge takes the change of the nearest one that was repeated.", "As the Fermi level rises through the gap, the defect's charge goes from 0 to −1. (0/−1) is shallow: no deeper state of its hole was found, and a hydrogen-like model with a calculated band mass of 0.63 free-electron masses binds it by roughly 0.078 eV. No positive state was found to be stable in the gap.", "Counting from the valence-band top, the study from r²SCAN's energies, in HSE06's gap of 1.65 eV on r²SCAN's structure, has (0/−1) shallow, about 0.078 eV from the valence-band top by a hydrogen-like model.", "At a charge of −1, it has 4 Al at 2.01 Å, where Sb had 4 Al at 2.58 Å.", "In HSE06 some of the charge is in a band at a charge of 0, so that state is left out.", "The defect's own relaxation in HSE06 gained 0.01 eV at −1.", "These further numbers aren't settled. A state at a charge of 0 isn't counted, since some of the charge is in a band. If it is counted, then by HSE06's own states, at 0 and −1, (0/−1) lies 0.13 eV above the valence-band top. The energy of so spread a hole depends on the cell. At its one k-point, the perfect crystal's highest filled level lies 0.18 eV below the valence-band top, and the hole gains up to 0.09 eV by exchange with itself.", "A shallow level's depth isn't the hybrid's own, since the model takes the mass and permittivity that the study in r²SCAN used."], "on DD-RSH-CAM": ["Our DFT code then relaxed the perfect cell and two of the defect's structures in DD-RSH-CAM, on the same lattice. The perfect cell's atoms moved by up to 0.01 Å, which gained 0.00 eV, and the defect's structures were given the same moves beforehand. The valence-band top and the gap of 1.78 eV are DD-RSH-CAM's by our DFT code for the crystal's own cell, whose atoms were relaxed likewise, but on a k-mesh and with its symmetry kept. That hardly changed the gap. DD-RSH-CAM's share of exact exchange falls from 100% at short range to 12% at long range, which is the inverse of the crystal's electronic permittivity, and is half way between at 0.4 Å.", "At each structure's end our DFT code searched for a lower electronic state, with the net spin free. The atoms were held in that search, so it can miss a state that is lower only once they have moved. For the states that count it found none more than 0.03 eV lower.", "With r²SCAN, VASP also relaxed the states that are stable or nearly so in a larger supercell, of 128 atoms whose images lie 16.2 Å apart, and corrected them likewise. That changed their energies by −0.10 eV at −1. In that cell they and the perfect crystal were last relaxed with four k-points in place of one, which by itself changed their energies by up to 0.01 eV. DD-RSH-CAM wasn't run in that cell, and its energies at those charges are given the same changes. Any other charge takes the change of the nearest one that was repeated.", "As the Fermi level rises through the gap, the defect's charge goes from 0 to −1. (0/−1) is shallow: no deeper state of its hole was found, and a hydrogen-like model with a calculated band mass of 0.63 free-electron masses binds it by roughly 0.078 eV. No positive state was found to be stable in the gap.", "Counting from the valence-band top, the study from r²SCAN's energies, in HSE06's gap of 1.7 eV, has (0/−1) shallow, about 0.078 eV from the valence-band top by a hydrogen-like model.", "At a charge of −1, it has 4 Al at 2.01 Å, where Sb had 4 Al at 2.58 Å.", "In DD-RSH-CAM some of the charge is in a band at a charge of 0, so that state is left out.", "The defect's own relaxation in DD-RSH-CAM gained 0.01 eV at −1.", "These further numbers aren't settled. A state at a charge of 0 isn't counted, since some of the charge is in a band. If it is counted, then by DD-RSH-CAM's own states, at 0 and −1, (0/−1) lies 0.23 eV above the valence-band top. The energy of so spread a hole depends on the cell. At its one k-point, the perfect crystal's highest filled level lies 0.20 eV below the valence-band top, and the hole gains up to 0.19 eV by exchange with itself.", "A shallow level's depth isn't the hybrid's own, since the model takes the mass and permittivity that the study in r²SCAN used."]}, "run_times": ["HSE06 single point, with a search for lower states, in our DFT code (64 atoms): 510 s on 8 vCPUs (AMD EPYC).", "HSE06 relaxation, with a search for lower states, in our DFT code, 3 runs (64 atoms): 144 to 478 s each on 8 vCPUs (AMD EPYC).", "HSE06 band edges of the host in our DFT code, 2 runs (16 atoms): 21 to 51 s each on 16 vCPUs (AMD EPYC, Intel Xeon).", "HSE06 relaxation of the host's own cell in our DFT code (16 atoms): 30 s on 8 vCPUs (AMD EPYC).", "DD-RSH-CAM single point, with a search for lower states, in our DFT code (64 atoms): 532 s on 8 vCPUs (AMD EPYC).", "DD-RSH-CAM relaxation, with a search for lower states, in our DFT code, 3 runs (64 atoms): 351 to 1,005 s each on 8 vCPUs (AMD EPYC, Intel Xeon).", "DD-RSH-CAM band edges of the host in our DFT code (16 atoms): 75 s on 16 vCPUs (Intel Xeon).", "DD-RSH-CAM relaxation of the host's own cell in our DFT code (16 atoms): 45 s on 8 vCPUs (AMD EPYC).", "HSE06 single point of a reference in our DFT code, 2 runs (2 to 4 atoms): 16 to 23 s each on 8 vCPUs (AMD EPYC).", "r²SCAN single point, with a search for lower states, in our DFT code, 2 runs (64 atoms): 60 to 137 s each on 8 vCPUs (Intel Xeon).", "r²SCAN single point of a reference in our DFT code, 2 runs (2 to 4 atoms): 4 to 5 s each on 8 vCPUs (AMD EPYC)."]}